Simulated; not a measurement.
{"formula": "C8H7O2RbTe", "space_group": "P2_1/c", "property": "orbital make-up of the electronic states", "method": {"name": "r²SCAN+rVV10, with Löwdin's projections of the states", "program": "our DFT code", "known_error": "In our tests on 61 crystals, our DFT code and VASP agreed within 0.05 eV on a centre and 1 point on a share nine times in ten, but another choice of orbitals often changes a share by 10 to 60% of itself, and typically moves a centre by 0.1 eV, or by 0.3 for an early metal's d and 0.7 for a metal's p."}, "notes": ["Our DFT code projects the states on free atoms' orbitals, made orthogonal by Löwdin's method, and our own script averages over energy, so counts and shares are approximate.", "A shell's centre is the mean energy of the middle 80% of its filled states, over all its element's atoms, and its marks are the means around their 10% and 90% points. Its count includes its share of the bonds, so a formally empty shell has one too.", "Energies are from the valence-band top, and states are counted down to −12 eV, or −17 for Rb 4p and Te 5s. A shell may have gaps between its marks, so its centre is a mean and needn't be a level. Weight in a distant band can pull a mark far out, and the centre too.", "The shares of the highest filled and the lowest empty state are means over any states that are degenerate with them. Those within 0.3 eV can differ, since a flatter band nearby can outweigh that state.", "The rest of the states lies in shells that aren't named, such as most elements' outer s, or in no orbital, as between the atoms. Most metals' empty p shells aren't projected on, so their neighbours' counts and shares take in part of that weight.", "These states are calculated without spin–orbit coupling, which would split Rb 4p and Te 5p.", "The remaining notes are on the crystal's structure and ground state.", "The gap in r²SCAN+rVV10 is typically 20 to 30% too narrow, by our tests."], "caution": "Some of these results are doubtful; see the notes after them.", "structure": {"cell": {"a": 5.312, "b": 7.883, "c": 22.956, "beta": 95.85}, "sites": [["Rb", "4e", 0.2026, 0.2293, 0.0096], ["H", "4e", 0.1327, 0.712, 0.197], ["H", "4e", 0.1303, 0.251, 0.7232], ["H", "4e", 0.196, 0.6471, 0.105], ["H", "4e", 0.371, 0.721, 0.5606], ["H", "4e", 0.4324, 0.7131, 0.6387], ["H", "4e", 0.4592, 0.4768, 0.2274], ["H", "4e", 0.499, 0.6738, 0.3126], ["C", "4e", 0.0074, 0.1882, 0.806], ["C", "4e", 0.0382, 0.0821, 0.8547], ["C", "4e", 0.1589, 0.1669, 0.7606], ["C", "4e", 0.218, 0.5499, 0.3571], ["C", "4e", 0.2588, 0.6604, 0.4095], ["C", "4e", 0.2876, 0.7294, 0.6018], ["C", "4e", 0.3394, 0.0386, 0.7626], ["C", "4e", 0.3633, 0.5707, 0.3103], ["O", "4e", 0.1052, 0.5949, 0.5994], ["O", "4e", 0.2798, 0.597, 0.4592], ["Te", "4e", 0.2647, 0.5752, 0.8942]], "relaxed_in": "r²SCAN+rVV10", "starting_structure": "a measured one from the Crystallography Open Database"}, "values": {"filled_shells": {"Rb 4p": {"electrons_per_atom": 6.0, "centre_eV": -10.82, "lower_mark_eV": -11.0, "upper_mark_eV": -10.4}, "H 1s": {"electrons_per_atom": 0.7, "centre_eV": -6.43, "lower_mark_eV": -10.1, "upper_mark_eV": -4.1}, "C 2p": {"electrons_per_atom": 2.7, "centre_eV": -5.83, "lower_mark_eV": -9.9, "upper_mark_eV": -1.9}, "O 2p": {"electrons_per_atom": 4.4, "centre_eV": -5.35, "lower_mark_eV": -8.8, "upper_mark_eV": -1.5}, "Te 5s": {"electrons_per_atom": 1.8, "centre_eV": -9.47, "lower_mark_eV": -12.0, "upper_mark_eV": -5.5}, "Te 5p": {"electrons_per_atom": 4.5, "centre_eV": -0.83, "lower_mark_eV": -3.8, "upper_mark_eV": -0.1}}, "shares_within_0.3_eV_of_the_valence_band_top_percent": {"Te 5p": 89, "C 2p": 6, "O 2p": 3, "the rest": 2}, "shares_within_0.3_eV_of_the_conduction_band_bottom_percent": {"C 2p": 63, "O 2p": 18, "Te 5p": 11, "H 1s": 1, "the rest": 7}, "shares_of_the_highest_filled_state_percent": {"Te 5p": 88, "C 2p": 8, "O 2p": 3, "the rest": 2}, "shares_of_the_lowest_empty_state_percent": {"C 2p": 66, "O 2p": 17, "Te 5p": 8, "H 1s": 1, "the rest": 8}}, "ground_state": {"method": "r²SCAN+rVV10", "program": "our DFT code", "energy_above_hull_meV_per_atom": 238, "magnetic_order": "none"}, "notes_on_the_results": {"notes": ["What a shell has below the lowest energy that is counted, as in the 2s bands of N, O and F, is left out, so its count can be short. That limit may run through a band here, so the marks and centres of H 1s may depend on it.", "The highest energy at which Rb 4p holds most of the states is −10.66 eV, with no empty range between that and the next filled states.", "The remaining notes are on the crystal's structure and ground state.", "Its volume ends 6% smaller than in the measured structure from which it began. The calculation leaves out thermal and zero-point expansion."]}, "run_times": {"this_property": ["Our DFT code, r²SCAN+rVV10 single point with density of states (76 atoms, 60 k-points, 231-point k-mesh for the density of states): 3.9 min on 16 vCPUs (AMD EPYC)."]}}